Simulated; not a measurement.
{"formula": "Mn3NiRh4", "space_group": "Pmmm", "property": "Bader charges", "method": {"name": "r²SCAN, with Bader's analysis of the density", "program": "our DFT code", "known_error": "In our tests on over 100 crystals, our DFT code's and VASP's mean charges of an element differed by 0.01 e in the median, and by about 0.3 e at most, in perchlorates, where our DFT code's match a calculation with all the electrons."}, "notes": ["Sites are numbered by element in the order of the structure's list, and are given only where an element's atoms differ by 0.05 e or more.", "A Bader charge is not an oxidation state: in a salt it's usually smaller, and in an alloy it also counts how the atoms share the space.", "Our own script averages the atoms' charges, and gives any maximum of the density on a bond between two like atoms of a non-metal or metalloid to those atoms.", "Electrons between the atoms, as in an electride, count as an atom's unless the density has a maximum there.", "The remaining notes are on the crystal's structure and ground state.", "A non-collinear magnetic order, of which none was calculated, may be lower.", "r²SCAN can give a metal moments that are too large, or that the real one lacks, and can choose the wrong order.", "r²SCAN's large moments on Mn made several metals' volumes over 5% too large in our tests."], "caution": "The crystal's structure or ground state is in some doubt; see the notes after the results.", "values": {"mean_charges_e": {"Mn": 0.78, "Ni": 0.06, "Rh": -0.6}, "charges_of_unlike_sites_e": {"Rh1": -0.71, "Rh2": -0.48, "Rh3": -0.6}, "mean_basin_volumes_Å3": {"Mn": 10.3, "Ni": 11.0, "Rh": 16.1}}, "structure": {"cell": {"a": 3.561, "b": 3.854, "c": 7.726}, "sites": [["Mn", "1a", 0, 0, 0], ["Mn", "2r", 0, 0.5, 0.258], ["Ni", "1c", 0, 0, 0.5], ["Rh", "1f", 0.5, 0.5, 0], ["Rh", "1h", 0.5, 0.5, 0.5], ["Rh", "2s", 0.5, 0, 0.2535]], "relaxed_in": "r²SCAN", "starting_structure": "a calculated one from the Alexandria database"}, "ground_state": {"method": "r²SCAN", "program": "our DFT code", "energy_above_hull_meV_per_atom": 15, "magnetic_order": "ferrimagnetic", "kind_of_order_is_decided_in_this_method": false}, "notes_on_the_results": {"notes": ["The remaining notes are on the crystal's structure and ground state.", "The magnetic order is undecided, since the lowest states are too close to rank with confidence."]}, "run_times": {"this_property": ["Our DFT code, r²SCAN single point with Bader charges (8 atoms, 768 k-points, spin-polarised): 33 s on 16 vCPUs (AMD EPYC)."]}}